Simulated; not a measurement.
{"formula": "Fe3Ir2Pt", "space_group": "P4/mmm", "property": "Mössbauer parameters", "of": {"nucleus": "193Ir"}, "method": {"name": "r²SCAN", "program": "dft", "known_error": "These runs use the DFT code's usual PAW data, as the ground state did."}, "notes": ["The hyperfine field rests on the calculated magnetic order, leaves out its orbital and dipolar parts, which can be as large, and isn't given as a value. It has hardly been tested at this nucleus, and may be several times off.", "Spin–orbit coupling is left out, which can move the gradients at and beside Ir and Pt. In our tests it moved some heavy elements' by next to nothing, and Bi's in Bi₂Se₃ by over half.", "The gradients are those of the magnetic state, whose order, uneven filling of the orbitals or slight distortion can give a site a gradient or an asymmetry that the structure's symmetry forbids.", "The remaining notes are on the crystal's structure and ground state.", "r²SCAN can give a metal moments that are too large, or that the real one lacks, and can choose the wrong order."], "structure": {"cell": {"a": 2.792, "c": 10.407}, "sites": [["Fe", "1a", 0, 0, 0], ["Fe", "2g", 0, 0, 0.3254], ["Ir", "2h", 0.5, 0.5, 0.1652], ["Pt", "1d", 0.5, 0.5, 0.5]], "relaxed_in": "r²SCAN", "starting_structure": "a calculated one from the Alexandria database"}, "values": {"sites": {"Ir": {"isomer_shift_mm_per_s": 0.58, "quadrupole_splitting_mm_per_s": 1.52, "Vzz_1e21_V_per_m2": 9.83, "asymmetry": 0, "Vzz_axis": "along c", "contact_hyperfine_field_T": null}}}, "ground_state": {"method": "r²SCAN", "program": "dft", "energy_above_hull_meV_per_atom": 0, "magnetic_order": "antiferromagnetic"}, "notes_on_the_results": {"notes": ["The parameters are for atoms at rest. Velocities are for the γ ray of 73 keV. The splitting has the sign of eQVzz, for the ground level's tabulated quadrupole moment Q of +751 mb (Stone, IAEA, INDC(NDS)-0833, 2021).", "At Ir the calculation gives a contact hyperfine field of zero.", "By Löwdin's projections in the DFT code, Ir's d orbitals hold 8.10 electrons, and dxy + dx²−y² − (dxz + dyz)/2 − dz² is −0.11, with z along the axis of Vzz. These counts move charge from anions to cations, so they compare only between sites with like neighbours, and to about 0.03 electron. A positive imbalance makes Vzz more positive, but uneven p orbitals, which aren't counted, often outweigh it.", "The isomer shift is against Ir metal, from the density at the nucleus by a straight line that is fitted to the measured shifts of 7 sites. So few sites make the known error itself unsure, and five of them are complex ions, which we calculated in salts of our own choice."]}, "run_times": {"this_property": ["r²SCAN single point with electric field gradients (12 atoms, 1,152 k-points, spin-polarised): 2.2 min on 16 vCPUs (Intel Xeon).", "r²SCAN single point with electric field gradients on a coarser k-mesh as a check (12 atoms, 675 k-points, spin-polarised): 2.0 min on 4 vCPUs (Intel Xeon).", "r²SCAN single point (12 atoms, 675 k-points, spin-polarised): 20 s on 16 vCPUs (AMD EPYC).", "Together these used 48 vCPU-minutes."]}}